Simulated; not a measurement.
{"formula": "MgSiP2", "space_group": "I-42d", "property": "surface energy and band edges", "of": {"face": "(1 0 1)", "terminations": ["P, with Mg at 0.62 Å beneath it as cut", "Mg, with P at 0.84 Å beneath it as cut"]}, "method": {"name": "r²SCAN on a slab", "program": "dft"}, "notes": ["The cut breaks 9.0 Mg–P (2.54 Å) and 3.0 Si–P (2.25 Å) bonds per nm², for the two new faces together.", "The slab's two sides differ, so its energy and stress are their means, and any pair of numbers is in the order of the terminations.", "The slab is bare and stoichiometric. A learned potential (PET-OMat) chose its cut.", "The remaining notes are on the crystal's structure and ground state.", "The gap in r²SCAN is typically 20 to 30% too narrow, by our tests."], "caution": "Some of these results are doubtful; see the notes after them.", "values": {"mean_surface_energy_J_per_m2": null, "ionisation_energy_eV": null, "electron_affinity_eV": null}, "structure": {"cell": {"a": 5.721, "c": 10.195}, "sites": [["Mg", "4a", 0, 0, 0], ["Si", "4b", 0, 0, 0.5], ["P", "8d", 0.2927, 0.25, 0.125]], "relaxed_in": "r²SCAN", "starting_structure": "a calculated one from the Open Quantum Materials Database", "slab": {"atoms": 40, "thickness_A": 24.9, "surface_cell": {"a": 5.72, "b": 6.51, "gamma": 116.1}}}, "ground_state": {"method": "r²SCAN", "program": "dft", "energy_above_hull_meV_per_atom": 0, "magnetic_order": "none"}, "notes_on_the_results": {"notes": ["As cut, the slab has an electric field inside, from a polar cut or from charge that passes between its sides, and it wasn't relaxed. Another termination of this face needn't have one. Such a field tilts a slab's levels, and makes its energy depend on its thickness. So its figures are unreliable, and none is given as a value."], "on_the_method": {"known_error": "None applies, since it gives no value."}}, "run_times": {"this_property": ["The learned potential PET-OMat, first guess at the structure, which DFT may not use (8 atoms): 16 s on 4 vCPUs (AMD EPYC).", "The learned potential PET-OMat, screening and relaxations of candidate slabs, 3 runs (at most 128 atoms): from 61 s (1 face) to 6.4 min (13 faces) on 16 vCPUs (AMD EPYC), summing to 8.9 min.", "r²SCAN relaxation in a fixed cell, 7 runs (cell with vacuum): from 21 s (24 atoms, 9 k-points, 4 steps) to 14 min (80 atoms, 12 k-points, 5 steps) on 16 vCPUs, summing to 26 min.", "r²SCAN single point, 11 runs: from 5 s (8 atoms, 80 k-points) to 44 s (8 atoms, 1,170 k-points) on 4 vCPUs (AMD EPYC), summing to 3.8 min.", "r²SCAN single point, 15 runs: from 14 s (48 atoms, 6 k-points, cell with vacuum) to 8.1 min (80 atoms, 54 k-points, cell with vacuum) on 16 vCPUs, summing to 23 min.", "r²SCAN single point with band energies, 3 runs (cell with vacuum): from 50 s (40 atoms, 16 k-points, bands at 20 k-points) to 5.0 min (80 atoms, 15 k-points, bands at 17 k-points) on 16 vCPUs, summing to 10 min.", "r²SCAN single point with band energies (8 atoms, 75 k-points, bands at 1 k-point): 4 s on 4 vCPUs (AMD EPYC).", "HSE06 single point with band energies (8 atoms, 75 k-points, bands at 3 k-points): 37 s on 16 vCPUs (Intel Xeon).", "HSE06 single point, 3 runs (cell with vacuum): from 59 s (24 atoms, 4 k-points) to 6.7 min (48 atoms, 6 k-points) on 16 vCPUs (AMD EPYC), summing to 11 min.", "Together these used 22 vCPU-hours.", "These runs were for 6 cuts of its faces together."]}}